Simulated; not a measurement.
{"formula": "Cu3FeCmTi3O12", "space_group": "R-3", "property": "relaxed structure and formation energy", "method": {"name": "r²SCAN+U (U = 2.5 eV on Fe and 1.4 eV on Ti)", "program": "dft", "known_error": "On oxides and halides with a U in our tests, it missed measured formation enthalpies by 0.03 eV per atom and volumes by 1% on average."}, "notes": ["DFT took every step of the relaxation. No distortion of lower symmetry was looked for, except any that an order of spins or orbitals brings, so the crystal may be unstable against one.", "The values with spin–orbit coupling rest on a further run, with no atom moved and the spins started along c. All the others leave it out. With Pa to Cm we haven't tested the coupling's effect on the formation energy against measurement, and it can differ much between functionals and between programs.", "The hull is built from a list of measured and predicted phases of these elements, in the same method. Most of those were relaxed by a learned potential and then loosely by DFT, which in a few left the potential's cell as it was.", "The energies of the metals with a U, and of O₂, F₂ and Cl₂, each have a shift that is fitted to measured formation enthalpies.", "The density takes Cm's mass number as 247.", "A label such as O1 counts that element's sites, in the structure's order.", "Our list of phases has no other structure of this formula, so none was compared.", "Nearly all the compounds of Cm from which the hull is built are copies of like elements' compounds, so a missing competing phase is likelier than usual.", "r²SCAN binds monovalent Cu in oxides too weakly against divalent Cu and the metal, by about 0.1 eV for each Cu atom in our test against measurement. So it makes Cu₂O unstable against CuO and Cu, though the real one is stable.", "Curium has no stable isotope, so this crystal is radioactive.", "r²SCAN+U can choose the wrong magnetic order, or give one to a crystal that really has none."], "caution": "Some of these results are doubtful; see the notes after them.", "structure": {"cell": {"a": 10.526, "c": 6.427}, "sites": [["Cu", "9d", 0.5, 0, 0.5], ["Fe", "3a", 0, 0, 0], ["Cm", "3b", 0, 0, 0.5], ["Ti", "9e", 0.5, 0, 0], ["O", "18f", 0.0172, 0.1624, 0.1858], ["O", "18f", 0.0417, 0.2592, 0.5841]], "relaxed_in": "r²SCAN+U (U = 2.5 eV on Fe and 1.4 eV on Ti)", "before_relaxation": {"source": "a guess, made by putting other elements into another crystal's structure, with its cell estimated from like compounds, by learned potentials and a fit to DFT's volumes", "space_group": "R-3", "cell": {"a": 10.455, "c": 6.382}, "sites": [["Cu", "9d", 0.5, 0, 0.5], ["Fe", "3a", 0, 0, 0], ["Cm", "3b", 0, 0, 0.5], ["Ti", "9e", 0.5, 0, 0], ["O", "18f", 0.0177, 0.1625, 0.1866], ["O", "18f", 0.0412, 0.2584, 0.5836]]}}, "values": {"formation_energy_eV_per_atom": -2.411, "energy_above_hull_meV_per_atom": 19, "band_gap_eV": 0.89, "gap_is_direct": false, "least_direct_gap_eV": 1.38, "density_g_per_cm3": 6.7, "volume_Å3_per_atom": 10.28, "magnetic_order": "ferrimagnetic", "kind_of_order_is_decided_in_this_method": true, "net_moment_μB_per_formula_unit": 9.0, "formation_energy_with_spin_orbit_eV_per_atom": -2.406, "band_gap_with_spin_orbit_eV": 0.88, "dimensions_of_bonding": 3, "is_polar": false, "nearest_neighbours_Å": {"Ti–O": 1.94, "Cu–O": 1.96, "Fe–O": 2.02, "Cm–O": 2.59}, "neighbours": {"Cu": "8 O (2 at 1.96, 2 at 1.97 and 4 at 2.83 Å) [CuO₄ square, angles 83 to 97°; 4 more O at 3.29 to 3.31 Å]", "Fe": "6 O at 2.02 Å [FeO₆ octahedron]", "Cm": "12 O at 2.59 Å [CmO₁₂ icosahedron]", "Ti": "6 O (2 at 1.94 and 4 at 1.98 Å) [TiO₆ octahedron]", "O1": "1 Ti at 1.94 Å, 2 Cu at 1.96 and 2.83 Å, 1 Fe at 2.02 Å and 1 Cm at 2.59 Å", "O2": "2 Cu at 1.97 and 2.83 Å, 2 Ti at 1.98 Å and 1 Cm at 2.59 Å"}, "shortest_distances_of_other_pairs_Å": {"Cu–Ti": 3.21, "Fe–Cm": 3.21, "Cu–Fe": 3.22, "Cm–Ti": 3.22, "Cu–Cu": 3.72, "Cu–Cm": 3.72, "Fe–Ti": 3.72, "Ti–Ti": 3.72}, "lowest_mixture_of_other_formulas": [{"formula": "Cm2Ti4O11", "space_group": "C2/c", "share_of_atoms": 0.425, "formation_energy_eV_per_atom": -3.455, "structure_is_by_analogy": true}, {"formula": "CuO", "space_group": "C2/c", "share_of_atoms": 0.3, "formation_energy_eV_per_atom": -0.845, "structure_is_from": "the Materials Project"}, {"formula": "TiO2", "space_group": "I4_1/amd", "share_of_atoms": 0.15, "formation_energy_eV_per_atom": -3.301, "structure_is_from": "the Materials Project"}, {"formula": "Fe2O3", "space_group": "R-3c", "share_of_atoms": 0.125, "formation_energy_eV_per_atom": -1.703, "structure_is_from": "the Materials Project"}], "energy_above_that_mixture_meV_per_atom": 19}, "notes_on_the_results": {"notes": ["Through its 8 O, Cu shares edges with 4 Cu, 2 Fe, 2 Cm and 6 Ti, and corners with 4 Cm. Through its 6 O, Fe shares faces with 2 Cm, edges with 6 Cu, and corners with 6 Ti. Through its 12 O, Cm shares faces with 2 Fe and 6 Ti, edges with 6 Cu, and corners with 12 Cu. Through its 6 O, Ti shares faces with 2 Cm, edges with 6 Cu, and corners with 2 Fe and 4 Ti (Ti–O–Ti 140°).", "The formation energy is relative to fcc Cu, Fe's fitted energy, antiferromagnetic distorted double hcp Cm, Ti's fitted energy and O₂'s fitted energy.", "The TiO₂ in the mixture lies 8 meV per atom below its usual form, which is in space group P4_2/mnm (COD 9001681).", "The relaxed crystal is itself among the listed phases, one built by analogy with a form of NdCu₃FeTi₃O₁₂.", "Occupations of the d shells' natural orbitals, out of 1 for each spin, with U = 2.5 eV on Fe and 1.4 eV on Ti: Fe, majority 1.00 × 3, 0.99 × 2 and minority 0.25 × 2, 0.11, 0.09 × 2; Ti, majority 0.29, 0.28, 0.19, 0.16 × 2 and minority 0.30, 0.28, 0.19, 0.15, 0.14.", "The band gap runs from the top of the valence bands at the zone-boundary point k = (0, 1, 0.5) in the minority spin to the bottom of the conduction bands at Γ in the other. The least direct gap within one spin lies at the zone-boundary point k = (0.5, 0, 0.5). Here k is in the reciprocal axes of the conventional cell.", "The crystal has moments on Cu, which has no U, and in our tests on such compounds the gap in r²SCAN+U was typically a third of HSE06's."]}, "run_times": {"relaxation_and_ground_state": ["r²SCAN+U single point, 4 runs (20 atoms, spin-polarised): from 44 s (4×4×4 k-mesh, light settings) to 92 s (54 k-points) on 4 vCPUs (Intel Xeon), summing to 4.2 min.", "r²SCAN+U single point, 13 runs (spin-polarised): from 13 s (40 atoms, 32 k-points, light settings) to 9.6 min (40 atoms, 108 k-points) on 16 vCPUs, summing to 22 min.", "r²SCAN+U relaxation, 4 runs (spin-polarised): from 81 s (20 atoms, 5×5×5 k-mesh, 5 steps) to 16 min (40 atoms, 24 k-points, 10 steps) on 16 vCPUs (Intel Xeon), summing to 22 min.", "r²SCAN+U search for the lowest filling of the orbitals (20 atoms, 3×3×3 k-mesh, spin-polarised, light settings): 84 s on 4 vCPUs (Intel Xeon).", "r²SCAN+U single point with band energies, 3 runs (20 atoms, spin-polarised): from 23 s (6×6×6 k-mesh, bands at 29 k-points) to 64 s (6×6×6 k-mesh, bands at 107 k-points) on 16 vCPUs, summing to 2.0 min.", "r²SCAN+U+SOC single point with band energies (20 atoms, 4×4×4 k-mesh, bands at 14 k-points): 2.7 min on 16 vCPUs (Intel Xeon).", "Together these used 13 vCPU-hours."]}}